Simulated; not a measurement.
{"formula": "Cu2Ti5S10", "space_group": "P-1", "property": "band gap", "method": {"name": "HSE06, without phonons or spin–orbit coupling", "program": "dft", "known_error": "In our tests HSE06 closed several narrow gaps, of up to 0.3 eV, and an optical one of 0.75 eV. A zero can also be false where the real crystal has a lower symmetry."}, "notes": ["The calculation keeps the crystal's symmetry, so it could miss a gap that needs orbitals or charges to order, or atoms to pair."], "values": {"band_gap_eV": 0.0}, "structure": {"cell": {"a": 5.901, "b": 6.774, "c": 8.305, "alpha": 107.12, "beta": 110.33, "gamma": 90.51}, "sites": [["Cu", "2i", 0.1113, 0.7144, 0.2165], ["Ti", "1a", 0, 0, 0], ["Ti", "2i", 0.2007, 0.3977, 0.4039], ["Ti", "2i", 0.3973, 0.7995, 0.8015], ["S", "2i", 0.0199, 0.9474, 0.7009], ["S", "2i", 0.18, 0.4521, 0.699], ["S", "2i", 0.2207, 0.3499, 0.1021], ["S", "2i", 0.3818, 0.8544, 0.0996], ["S", "2i", 0.4203, 0.7481, 0.5049]], "relaxed_in": "r²SCAN", "starting_structure": "a calculated one from the Materials Project"}, "ground_state": {"method": "r²SCAN", "program": "dft", "energy_above_hull_meV_per_atom": 45, "band_gap_eV": 0.0, "magnetic_order": "none"}, "run_times": {"this_property": ["HSE06 single point with band energies (17 atoms, 48 k-points, bands at 14 k-points): 42 s on 16 vCPUs (AMD EPYC).", "HSE06 single point (17 atoms, 48 k-points): 31 s on 16 vCPUs (AMD EPYC).", "Together these used 19 vCPU-minutes."]}}